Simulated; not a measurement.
{"formula": "Zr3Ni6Ge5", "space_group": "Pmmn", "property": "electric field gradients and quadrupole couplings", "method": {"name": "r²SCAN", "program": "our DFT code", "known_error": "In our tests on 74 crystals, 83 quadrupole couplings of various elements lay typically 10% from the measured ones, and within 25% four times in five, though small ones can be far off."}, "notes": ["The gradients are for atoms at rest. Vzz is the tensor's principal value of largest size. A coupling is the size of eQVzz/h, for the isotope's tabulated quadrupole moment Q (Stone, IAEA, INDC(NDS)-0833, 2021). A site's number counts its element's sites in the structure's order.", "The gradient at Ni1, Ni2, Ni3 and Ni4 is less sure than the known error says. In our repeats of gradients over 0.3 × 10²¹ V/m² that passed our other checks, our DFT code's and VASP's sizes differed by over a quarter at 17 of 48 sites of Ni and 12 of 44 of Ir, against 4% of all others."], "caution": "Some of these results are doubtful; see the notes after them.", "structure": {"origin_choice": 2, "cell": {"a": 3.883, "b": 11.861, "c": 8.729}, "sites": [["Zr", "2a", 0.25, 0.25, 0.2435], ["Zr", "4e", 0.25, 0.5747, 0.2383], ["Ni", "2b", 0.25, 0.75, 0.0084], ["Ni", "2b", 0.25, 0.75, 0.4761], ["Ni", "4e", 0.25, 0.09, 0.9965], ["Ni", "4e", 0.25, 0.5601, 0.5852], ["Ge", "2a", 0.25, 0.25, 0.8275], ["Ge", "4e", 0.25, 0.1317, 0.5308], ["Ge", "4e", 0.25, 0.5851, 0.8517]], "relaxed_in": "r²SCAN", "starting_structure": "a calculated one from the Alexandria database"}, "values": {"sites": {"Zr1": {"Vzz_1e21_V_per_m2": -3.27, "asymmetry": 0.23, "isotope": "91Zr", "quadrupole_coupling_size_MHz": 13.9, "highest_NQR_line_MHz": 4.13}, "Zr2": {"Vzz_1e21_V_per_m2": 2.47, "asymmetry": 0.99, "isotope": "91Zr", "quadrupole_coupling_size_MHz": 10.5, "highest_NQR_line_MHz": 2.78}, "Ni1": {"Vzz_1e21_V_per_m2": 2.12, "asymmetry": 0.11, "isotope": "61Ni", "quadrupole_coupling_size_MHz": 8.29, "highest_NQR_line_MHz": 4.15}, "Ni2": {"Vzz_1e21_V_per_m2": 1.94, "asymmetry": 0.77, "isotope": "61Ni", "quadrupole_coupling_size_MHz": 7.6, "highest_NQR_line_MHz": 4.16}, "Ni3": {"Vzz_1e21_V_per_m2": -1.67, "asymmetry": 0.63, "isotope": "61Ni", "quadrupole_coupling_size_MHz": 6.54, "highest_NQR_line_MHz": 3.48}, "Ni4": {"Vzz_1e21_V_per_m2": 1.31, "asymmetry": 0.61, "isotope": "61Ni", "quadrupole_coupling_size_MHz": 5.12, "highest_NQR_line_MHz": 2.71}, "Ge1": {"Vzz_1e21_V_per_m2": 11.2, "asymmetry": 0.01, "Vzz_axis": "along c", "isotope": "73Ge", "quadrupole_coupling_size_MHz": 53.0, "highest_NQR_line_MHz": 8.83}, "Ge2": {"Vzz_1e21_V_per_m2": 9.62, "asymmetry": 0.74, "Vzz_axis": "at 65° to its shortest bond (to Ni)", "isotope": "73Ge", "quadrupole_coupling_size_MHz": 45.6, "highest_NQR_line_MHz": 7.25}, "Ge3": {"Vzz_1e21_V_per_m2": 3.65, "asymmetry": 0.57, "Vzz_axis": "at 44° to its shortest bond (to Ni)", "isotope": "73Ge", "quadrupole_coupling_size_MHz": 17.3, "highest_NQR_line_MHz": 2.81}}}, "ground_state": {"method": "r²SCAN", "program": "our DFT code", "energy_above_hull_meV_per_atom": 17, "magnetic_order": "none"}, "notes_on_the_results": {"notes": ["By Löwdin's projections, Ge1's p orbital along the axis of Vzz holds 0.91 electrons, and the two across it 1.11 each on average; Ge2's p orbital along the axis of Vzz holds 0.96 electrons, and the two across it 1.12 each on average; Ge3's p orbital along the axis of Vzz holds 1.10 electrons, and the two across it 1.13 each on average. These counts move charge from anions to cations, so they compare only between sites with like neighbours, and to about 0.03 electron. In our tests an imbalance of under 0.2 electron followed the gradient poorly.", "At Zr1, Zr2, Ni1, Ni2, Ni3 and Ni4, a coarser mesh of k-points may change the gradient by up to a quarter, or by 0.04 × 10²¹ V/m² where it is small.", "Where the asymmetry is near 1, Vzz's sign and axis say little."]}, "run_times": {"this_property": ["Our DFT code, r²SCAN single point with electric field gradients, 2 runs (28 atoms): 48 s (144 k-points) and 1.8 min (264 k-points) on 16 vCPUs (Intel Xeon).", "Our DFT code, r²SCAN single point (28 atoms, 216 k-points): 78 s on 16 vCPUs (Intel Xeon).", "Together these used 63 vCPU-minutes."]}}